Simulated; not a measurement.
{"subject": "HfS₂ with Br on 5.56% of the S sites (1.7×10²¹ cm⁻³)", "series": ["Dopants on 5.56% of the S sites of HfS₂ (1.7×10²¹ cm⁻³)", "Br on S in HfS₂"], "host": {"name": "HfS₂", "space_group": "P-3m1", "conventional_vectors_ang": {"a": [1.815, -3.144, 0.0], "b": [1.815, 3.144, 0.0], "c": [0.0, 0.0, 5.88]}, "about": "Its lattice was relaxed beforehand in our DFT code, with r²SCAN+rVV10. It's the bulk layered crystal, and not a monolayer. Where the cell has several layers, only one holds a dopant.", "conduction_edge_at": "L", "valence_edge_at": "a point 0.17 Å⁻¹ from Γ"}, "cell": {"about": "One neutral dopant in a periodic cell with the undoped lattice, so the dopants form an ordered array, all of them substitutional, with no pairs, clusters or compensating defects. It doesn't show whether so much can be dissolved, or how much of it would be active in a real sample. In particular, one neutral dopant can't form a negative DX centre by taking another's electron.", "formula": "Hf9S17Br", "nearest_dopants_apart_ang": 8.6, "vectors_ang": [[0.0, 6.288, 5.88], [5.446, 3.144, -5.88], [-5.446, 3.144, -5.88]]}, "structure": {"method": "r²SCAN+rVV10 in VASP 6.6.1 (our patched build), on a k-mesh of 3×3×3, through Γ, with our own optimiser. PBEsol first relaxed 6 starts with no symmetry in a cell of 72 atoms: the dopant on its site, with its neighbours moved out or in, with a bond broken in either of two ways, and shaken. r²SCAN+rVV10 then relaxed the lowest few there, each with the symmetry that it nearly had, and the best once more with no symmetry and a bond stretched. The lowest, and up to three others that might be lower at this concentration, were then relaxed in this cell. A form with less symmetry is taken only if it's lower by about 0.03 eV. In r²SCAN+rVV10, a dopant whose valence differs from the replaced atom's began with a moment, and unless one is given lost it, or was lower without it. A hybrid's own relaxation, which wasn't run, might trap a carrier that this leaves free.", "site": "S site, beside 3 Hf", "point_group": "3m", "keeps_the_site's_symmetry": true, "dopant's_move_ang": 0.18, "bonds_ang": ["Hf 2.790", "Hf 2.790", "Hf 2.790"], "the_replaced_atom's_bonds_ang": ["Hf 2.539", "Hf 2.539", "Hf 2.539"], "atoms_near_the_dopant_ang": ["Br 0.000 0.000 0.000", "Hf 0.000 -2.209 -1.704", "Hf -1.913 1.105 -1.704", "Hf 1.913 1.105 -1.704", "S 0.000 2.057 2.806", "S 1.781 -1.028 2.806", "S -1.781 -1.028 2.806", "S 3.611 0.006 -0.182", "S -3.611 0.006 -0.182", "S -1.810 3.125 -0.183", "S 1.810 3.125 -0.183", "S 1.801 -3.130 -0.183", "S -1.801 -3.130 -0.183", "S -1.795 -1.036 -3.044", "S 1.795 -1.036 -3.044", "S 0.000 2.073 -3.044"]}, "lattice_strain": {"method": "r²SCAN+rVV10 in VASP 6.6.1 (our patched build): the doped cell's stress, less the undoped cell's and corrected for the plane waves' cutoff and the forces left on its atoms, over the host's stiffness. This is the strain that would free the cell, to first order, averaged over the dopant's orientations. It includes the free carriers' own effect. The bands below are at the undoped lattice, and the gap's further change is the undoped host's under this strain, in r²SCAN+rVV10.", "known_error": "Against measured lattices, for 17 dopants in Si, Ge, diamond, GaAs, GaSb and two oxides, the median error in the strain over the dopants' density was 0.25 Å³, or 9%, with every sign right, which passed our check. In those oxides, Nb's in SrTiO₃ was 1% too large, and Sn's in In₂O₃ 37% too small. It has no layered host.", "mean_linear_strain_percent": 0.313, "by_axis_percent": {"across c": -0.101, "along c": 1.141}, "linear_strain_over_the_dopants'_density_ang3": 1.89, "gap's_further_change_eV": 0.045}, "bands": {"method": "Each method is a self-consistent run in VASP 6.6.1 (our patched build) on the structure above, with a Gaussian smearing of 0.08 eV and no spin–orbit coupling. Our own script unfolds its orbitals by projecting them on the host's Bloch states. A doped cell's band edge is where most of the weight of the host's edge state has gone, so the dopant's own states may lie in the gap beyond it. Where the dopant splits degenerate states, an edge or valley is the mean of those that fold onto one k-point of the cell. Changes are from the same cell with no dopant, and an edge's own shift is against the mean potential at the cores of the host's atoms beyond the dopant's neighbours. A share on an atom is that of the weight within all the atoms' spheres. Carriers count as free where over half of their orbital (or 35%, if that gives a whole number of them) lies on the host's few states nearest the edge, or nearly all on its nearest dozen, and the edge itself holds some. Two filled orbitals that share one such state evenly count as one. The plane waves reach 330 eV, with the PAW files Br_GW, Hf_pv and S_GW. The undoped host's Fermi surface for that many carriers comes from fine k-meshes of its primitive cell, in the same method, at 0 K, and gives the rigid bands' values. The unfolded band's shift and slope at 4 pairs of k-points then give the values with the dopant, and those with the same carriers in a uniform background in its place. Those points lie away from the array's Bragg planes, on HSE06's surface for the nearest of 0.5, 1, 2 or 3 carriers in the cell. An ordered array also slows an orbital just by mixing in the host's states that it folds nearby, as a random alloy wouldn't. So the slope is divided by that which the same mixture of up to 14 of the nearest would have in the rigid bands. The Fermi level and the edges keep the array's repulsion between those states, except among nearly level ones, whose mean is taken. The optical mass is ne²/ε₀ωp², with ωp unscreened, so a measured plasma edge lies lower by about √ε∞. It has no enhancement by phonons. None of these functionals has the carriers' dynamical screening, which narrows a real doped crystal's gap, and only the hybrid has part of their exchange. The array folds host states near the conduction edge onto each other, and the dopant's self-consistent potential mixes them. The scattering potential is the root-mean-square matrix element between those that first become nearly level, about 0.17 eV from the edge and 0.76 Å⁻¹ apart, times the cell's volume. Where a second band is nearly level at the same wavevector, the mean includes the element with it too, which may be zero by symmetry. In the Born approximation the rate of scattering between them goes as its square. It isn't a mobility, and says nothing of scattering between other states. It's left out where the dopant mixes them strongly with further levels.", "known_error": "The masses missed our check against measured plasma energies: for 10 pairs of host and dopant, HSE06's median error was 32%, and the meta-GGAs' 19 to 34%. In HSE06, Mo in In₂O₃ got no mass, and counts as a miss. P in Ge was within 1%, Sn in In₂O₃ about 10% too light, C in GaAs 45% too heavy, and Nb in SrTiO₃ 65% too light. Two labs' masses for Al in ZnO themselves differ by a factor of 1.8. The rise of the absorption edge, or of the Fermi level over the valence edge, missed our check: for 10 donors in oxides and GaN, HSE06's was always above the measured one, by a median of 0.24 eV, or 82%, and the meta-GGAs' by 0.23 to 0.29 eV. It had the right order in 39 of the 41 pairs of one lab's samples that differ by over 0.05 eV. The gap's narrowing by carriers missed our check: for Si in β-Ga₂O₃ and Zn in GaAs, HSE06 gave only about 12% of that inferred from measurements, and the meta-GGAs about 5%. In our tests on F in ZnO and Al in Si, a cutoff of 620 eV with finer grids moved the meta-GGAs' change of gap, Fermi level and mass by at most 1%. For Al in 54 atoms of Si, a finer k-mesh moved HSE06's by 3%, 1% and under 1%. The array's shape matters. For 147 dopants in two shapes of cell, scaled to one concentration, r²SCAN's change of gap differed by a median of 0.012 eV (28% of it), and for one in ten by over 0.04 eV, or more than its own size. Between two shapes of cell, for 120 donors and acceptors in r²SCAN, the dopant's effect on the Fermi level differed by a median of 0.006 eV (2% of its depth), and for one in ten by over 0.04 eV (9%). Its effect on the mass differed by under 4% of the mass for nine in ten.", "HSE06, a screened hybrid": {"k_mesh": "2×2×2, shifted off Γ", "spin": "It was started with a moment, and the array's moments are all parallel. An edge's level is the two spins' mean.", "outcome": "Each dopant gives 1 free electron to the host's conduction band, or 1.7×10²¹ cm⁻³.", "moment_bohr_magnetons": {"in_the_dopant's_sphere": 0.0, "in_its_neighbours'": 0.2}, "undoped_gap_eV": 1.851, "gap_change_eV": 0.067, "conduction_edge": {"shift_eV": -0.07, "weight_kept_percent": 96, "on_the_dopant_percent": 0.3, "minority_spin_over_majority_eV": 0.179}, "valence_edge": {"shift_eV": -0.137, "weight_kept_percent": 92, "on_the_dopant_percent": 2.4, "minority_spin_over_majority_eV": 0.02}, "free_electrons": {"with_the_dopant": {"optical_mass_in_electron_masses": 0.704, "unscreened_plasma_energy_eV": 1.8}, "undoped_in_a_uniform_background": {"gap_change_eV": -0.016, "fermi_level_above_the_conduction_edge_eV": 0.185, "optical_mass_in_electron_masses": 0.664, "unscreened_plasma_energy_eV": 1.85}, "undoped_with_rigid_bands": {"fermi_level_above_the_conduction_edge_eV": 0.187, "optical_mass_in_electron_masses": 0.679, "optical_mass_by_axis": {"across c": 0.465, "along c": 8.7}, "unscreened_plasma_energy_eV": 1.83, "states_at_the_fermi_level_per_eV_cm3": 1.5e+22}}, "band_at_the_fermi_surface": {"slope_over_the_undoped_band's": 0.97, "at_each_pair_of_k_points": [0.98, 0.98, 0.98, 0.96], "with_only_the_seven_nearest_put_down_to_the_array": 0.97, "with_the_array's_own_slowing": 0.96, "weight_kept_percent": 95, "on_the_dopant_percent": 0.8, "mostly_in_its_shell": "p", "on_the_replaced_atom_when_undoped_percent": 1.4}, "scattering_potential_for_electrons_eV_ang3": 31.0, "notes": ["It's given no Fermi level with the dopant, since in such layered cells the sampled k-points often disagree with the cell's own k-mesh. Its mass rests on the same points, and so is uncertain."]}, "r²SCAN, a meta-GGA": {"k_mesh": "6×6×6, shifted off Γ", "spin": "It was started with a moment, and lost it.", "outcome": "Each dopant gives 1 free electron to the host's conduction band, or 1.7×10²¹ cm⁻³.", "undoped_gap_eV": 1.388, "gap_change_eV": 0.102, "conduction_edge": {"shift_eV": -0.027, "weight_kept_percent": 96, "on_the_dopant_percent": 0.3}, "valence_edge": {"shift_eV": -0.13, "weight_kept_percent": 92, "on_the_dopant_percent": 2.3}, "free_electrons": {"with_the_dopant": {"optical_mass_in_electron_masses": 0.757, "unscreened_plasma_energy_eV": 1.74}, "undoped_in_a_uniform_background": {"gap_change_eV": 0.029, "fermi_level_above_the_conduction_edge_eV": 0.185, "optical_mass_in_electron_masses": 0.718, "unscreened_plasma_energy_eV": 1.78}, "undoped_with_rigid_bands": {"fermi_level_above_the_conduction_edge_eV": 0.186, "optical_mass_in_electron_masses": 0.719, "optical_mass_by_axis": {"across c": 0.495, "along c": 7.5}, "unscreened_plasma_energy_eV": 1.78, "states_at_the_fermi_level_per_eV_cm3": 1.6e+22}, "rigid_bands'_change_with_spin_orbit_coupling": {"fermi_level's_depth_eV": 0.0, "optical_mass_percent": 0}}, "band_at_the_fermi_surface": {"slope_over_the_undoped_band's": 0.95, "at_each_pair_of_k_points": [0.96, 0.95, 0.96, 0.94], "with_only_the_seven_nearest_put_down_to_the_array": 0.94, "with_the_array's_own_slowing": 0.94, "weight_kept_percent": 96, "on_the_dopant_percent": 0.7, "mostly_in_its_shell": "p", "on_the_replaced_atom_when_undoped_percent": 1.4}, "scattering_potential_for_electrons_eV_ang3": 21.0, "notes": ["It's given no Fermi level with the dopant, since in such layered cells the sampled k-points often disagree with the cell's own k-mesh. Its mass rests on the same points, and so is uncertain.", "It may also have a state with a moment, as another method does. Their energies weren't compared."]}, "TASK, a meta-GGA made for band gaps": {"k_mesh": "6×6×6, shifted off Γ", "spin": "It was started with a moment, and the array's moments are all parallel. An edge's level is the two spins' mean.", "outcome": "Each dopant gives 1 free electron to the host's conduction band, or 1.7×10²¹ cm⁻³.", "undoped_gap_eV": 1.941, "gap_change_eV": 0.08, "conduction_edge": {"shift_eV": -0.05, "weight_kept_percent": 96, "on_the_dopant_percent": 0.3, "minority_spin_over_majority_eV": 0.024}, "valence_edge": {"shift_eV": -0.13, "weight_kept_percent": 92, "on_the_dopant_percent": 2.1, "minority_spin_over_majority_eV": 0.0}, "free_electrons": {"with_the_dopant": {"optical_mass_in_electron_masses": 0.769, "unscreened_plasma_energy_eV": 1.72}, "undoped_in_a_uniform_background": {"gap_change_eV": 0.007, "fermi_level_above_the_conduction_edge_eV": 0.189, "optical_mass_in_electron_masses": 0.725, "unscreened_plasma_energy_eV": 1.77}, "undoped_with_rigid_bands": {"fermi_level_above_the_conduction_edge_eV": 0.189, "optical_mass_in_electron_masses": 0.731, "optical_mass_by_axis": {"across c": 0.504, "along c": 7.52}, "unscreened_plasma_energy_eV": 1.77, "states_at_the_fermi_level_per_eV_cm3": 1.6e+22}}, "band_at_the_fermi_surface": {"slope_over_the_undoped_band's": 0.95, "at_each_pair_of_k_points": [0.96, 0.96, 0.96, 0.95], "with_only_the_seven_nearest_put_down_to_the_array": 0.95, "with_the_array's_own_slowing": 0.94, "weight_kept_percent": 95, "on_the_dopant_percent": 0.7, "mostly_in_its_shell": "p", "on_the_replaced_atom_when_undoped_percent": 1.4}, "scattering_potential_for_electrons_eV_ang3": 23.0, "notes": ["It's given no Fermi level with the dopant, since in such layered cells the sampled k-points often disagree with the cell's own k-mesh. Its mass rests on the same points, and so is uncertain."]}, "LAK, a meta-GGA made for gaps and bonding": {"k_mesh": "6×6×6, shifted off Γ", "spin": "It was started with a moment, and lost it.", "outcome": "Each dopant gives 1 free electron to the host's conduction band, or 1.7×10²¹ cm⁻³.", "undoped_gap_eV": 1.619, "gap_change_eV": 0.101, "conduction_edge": {"shift_eV": -0.029, "weight_kept_percent": 96, "on_the_dopant_percent": 0.3}, "valence_edge": {"shift_eV": -0.13, "weight_kept_percent": 92, "on_the_dopant_percent": 2.2}, "free_electrons": {"with_the_dopant": {"optical_mass_in_electron_masses": 0.789, "unscreened_plasma_energy_eV": 1.7}, "undoped_in_a_uniform_background": {"gap_change_eV": 0.033, "fermi_level_above_the_conduction_edge_eV": 0.179, "optical_mass_in_electron_masses": 0.749, "unscreened_plasma_energy_eV": 1.75}, "undoped_with_rigid_bands": {"fermi_level_above_the_conduction_edge_eV": 0.179, "optical_mass_in_electron_masses": 0.75, "optical_mass_by_axis": {"across c": 0.516, "along c": 8.08}, "unscreened_plasma_energy_eV": 1.74, "states_at_the_fermi_level_per_eV_cm3": 1.6e+22}}, "band_at_the_fermi_surface": {"slope_over_the_undoped_band's": 0.95, "at_each_pair_of_k_points": [0.96, 0.95, 0.96, 0.94], "with_only_the_seven_nearest_put_down_to_the_array": 0.94, "with_the_array's_own_slowing": 0.94, "weight_kept_percent": 95, "on_the_dopant_percent": 0.7, "mostly_in_its_shell": "p", "on_the_replaced_atom_when_undoped_percent": 1.4}, "scattering_potential_for_electrons_eV_ang3": 21.0, "notes": ["It's given no Fermi level with the dopant, since in such layered cells the sampled k-points often disagree with the cell's own k-mesh. Its mass rests on the same points, and so is uncertain.", "It may also have a state with a moment, as another method does. Their energies weren't compared."]}}, "run_times": ["PBEsol relaxation of a doped cell in VASP, 6 runs (72 atoms): 636 to 1,734 s each on 8 vCPUs (AMD EPYC, Intel Xeon).", "r²SCAN+rVV10 relaxation of a doped cell in VASP, 2 runs (72 atoms): 1,360 to 3,191 s each on 32 vCPUs (AMD EPYC).", "r²SCAN+rVV10 relaxation of a doped cell in VASP (27 atoms): 582 s on 8 vCPUs (AMD EPYC).", "r²SCAN bands of the doped cell in VASP (27 atoms): 544 s on 16 vCPUs (Intel Xeon).", "r²SCAN+rVV10 relaxation of a doped cell in VASP (27 atoms): 187 s on 16 vCPUs (AMD EPYC).", "r²SCAN+rVV10 stress of the doped cell in VASP (27 atoms): 1,415 s on 16 vCPUs (Intel Xeon).", "r²SCAN+rVV10 stress of the undoped cell in VASP (27 atoms): 596 s on 16 vCPUs (Intel Xeon).", "r²SCAN bands of the doped cell in VASP (27 atoms): 902 s on 32 vCPUs (Intel Xeon).", "r²SCAN bands of the undoped cell in VASP (27 atoms): 226 s on 32 vCPUs (Intel Xeon).", "r²SCAN bands of the undoped cell with carriers in a uniform background in VASP (27 atoms): 251 s on 32 vCPUs (AMD EPYC).", "TASK bands of the doped cell in VASP (27 atoms): 571 s on 32 vCPUs (AMD EPYC).", "TASK bands of the undoped cell in VASP (27 atoms): 229 s on 32 vCPUs (AMD EPYC).", "TASK bands of the undoped cell with carriers in a uniform background in VASP (27 atoms): 221 s on 32 vCPUs (AMD EPYC).", "LAK bands of the doped cell in VASP (27 atoms): 309 s on 32 vCPUs (AMD EPYC).", "LAK bands of the undoped cell in VASP (27 atoms): 255 s on 32 vCPUs (AMD EPYC).", "LAK bands of the undoped cell with carriers in a uniform background in VASP (27 atoms): 203 s on 32 vCPUs (Intel Xeon).", "HSE06 bands of the doped cell in VASP (27 atoms): 996 s on 32 vCPUs (AMD EPYC).", "HSE06 bands of the undoped cell in VASP (27 atoms): 306 s on 32 vCPUs (Intel Xeon).", "HSE06 bands of the undoped cell with carriers in a uniform background in VASP (27 atoms): 778 s on 32 vCPUs (AMD EPYC)."]}